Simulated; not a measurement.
{"formula": "YB4", "space_group": "P4/mbm", "property": "relaxed structure and ground state", "method": {"name": "r²SCAN0", "program": "dft", "in_general": "The crystal is relaxed with density functional theory in a plane-wave PAW code, using r²SCAN0, a hybrid of r²SCAN with a quarter of exact exchange, with spin. DFT starts from a learned potential's guess (PET-MAD or PET-OMat) where that lies near the starting structure, and from the starting structure too where the guess goes far. A few collinear magnetic orders are tried wherever a moment survives, and the relaxation keeps the starting symmetry unless such an order lowers it. All this is at 0 K, for perfectly ordered crystals, without zero-point energy, spin–orbit coupling, a Hubbard U or long-range dispersion forces. Here r²SCAN relaxes each crystal first and searches its magnetic orders. r²SCAN0 then relaxes it again on a coarser k-mesh, and its energy is corrected to the usual mesh by the change that r²SCAN shows between the two. In HSE06, where we tested it, that leaves an error of about 2 meV per atom in an insulator, and up to 20 in a metal. Where both functionals give a crystal no moments and a gap of over 0.15 eV, and r²SCAN shows that the coarser mesh displaces its structure, that is corrected in the same way."}, "notes": ["r²SCAN0 began from r²SCAN's result, and ran on a coarser k-mesh. Its energy is corrected to the usual mesh by the change that r²SCAN shows between the two, which in a metal leaves it uncertain by 5 to 20 meV per atom."], "values": {"volume_Å3_per_atom": 10.05, "density_g_per_cm3": 4.37, "formation_energy_eV_per_atom": -0.666, "band_gap_eV": 0.0, "magnetic_order": "none"}, "structure": {"cell": {"a": 7.082, "c": 4.008}, "sites": [["Y", "4g", 0.1805, 0.6805, 0], ["B", "4e", 0, 0, 0.2041], ["B", "4h", 0.413, 0.913, 0.5], ["B", "8j", 0.0386, 0.1752, 0.5]], "relaxed_in": "r²SCAN0", "starting_structure": "a calculated one from the Materials Project", "before_relaxation": {"space_group": "P4/mbm", "cell": {"a": 7.104, "c": 4.019}, "sites": [["Y", "4g", 0.1823, 0.6823, 0], ["B", "4e", 0, 0, 0.203], ["B", "4h", 0.4128, 0.9128, 0.5], ["B", "8j", 0.0383, 0.1758, 0.5]]}}, "notes_on_the_results": {"notes": ["Relaxed YB₄: space group P4/mbm, 20 atoms in the primitive cell, 10.05 Å³ per atom, 4.37 g/cm³", "Neighbours: Y has 18 B at 2.72 to 3.07 Å and 5 Y (1 at 3.62 and 4 at 3.68 Å). B1 has 5 B (1 at 1.64 and 4 at 1.74 Å) and 4 Y at 2.72 Å. B2 has 3 B (2 at 1.72 and 1 at 1.74 Å) and 6 Y (4 at 2.84 and 2 at 3.07 Å). B3 has 5 B (1 at 1.72, 2 at 1.74 and 2 at 1.80 Å) and 4 Y (2 at 2.73 and 2 at 2.82 Å).", "Formation energy: −0.666 eV per atom, from hcp Y (space group P6_3/mmc, antiferromagnetic in the lowest state that our search found in r²SCAN0, unlike the real metal) and α-rhombohedral B (space group R-3m).", "Magnetism: no moments.", "r²SCAN had relaxed the crystal to 10.13 Å³ per atom.", "Band gap (r²SCAN0): none, so it is a metal."]}, "run_times": {"this_calculation": ["r²SCAN single point, 4 runs (20 atoms): from 4 s (54 k-points) to 17 s (160 k-points, light settings) on 4 vCPUs, summing to 41 s.", "r²SCAN single point, 2 runs (20 atoms, 432 k-points): 5 to 7 s each on 16 vCPUs (AMD EPYC).", "r²SCAN relaxation (20 atoms, 180 k-points, 5 steps): 8 s on 16 vCPUs (AMD EPYC).", "r²SCAN0 relaxation (20 atoms, 54 k-points, 6 steps): 1.9 min on 16 vCPUs (AMD EPYC).", "Together these used 38 vCPU-minutes."]}}